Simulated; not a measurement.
{"formula": "Ag5Al3", "space_group": "P-1", "property": "Bader charges", "method": {"name": "r²SCAN, with Bader's analysis of the density", "program": "our DFT code", "known_error": "In our tests on over 100 crystals, our DFT code's and VASP's mean charges of an element differed by 0.01 e in the median, and by about 0.3 e at most, in perchlorates, where our DFT code's match a calculation with all the electrons."}, "notes": ["Sites are numbered by element in the order of the structure's list, and are given only where an element's atoms differ by 0.05 e or more.", "A Bader charge is not an oxidation state: in a salt it's usually smaller, and in an alloy it also counts how the atoms share the space.", "Our own script averages the atoms' charges, and gives any maximum of the density on a bond between two like atoms of a non-metal or metalloid to those atoms.", "Electrons between the atoms, as in an electride, count as an atom's unless the density has a maximum there."], "structure": {"cell": {"a": 4.982, "b": 5.027, "c": 5.656, "alpha": 71.13, "beta": 88.77, "gamma": 79.46}, "sites": [["Ag", "1a", 0, 0, 0], ["Ag", "2i", 0.2516, 0.5172, 0.8556], ["Ag", "2i", 0.4881, 0.9824, 0.2616], ["Al", "1b", 0, 0, 0.5], ["Al", "2i", 0.2434, 0.5002, 0.363]], "relaxed_in": "r²SCAN", "starting_structure": "a calculated one from the Alexandria database"}, "values": {"mean_charges_e": {"Ag": -0.52, "Al": 0.86}, "charges_of_unlike_sites_e": {"Ag1": -0.42, "Ag2": -0.6, "Ag3": -0.48}, "mean_basin_volumes_Å3": {"Ag": 19.0, "Al": 12.2}}, "ground_state": {"method": "r²SCAN", "program": "our DFT code", "energy_above_hull_meV_per_atom": 22, "magnetic_order": "none"}, "run_times": {"this_property": ["Our DFT code, r²SCAN single point with Bader charges (8 atoms, 720 k-points): 22 s on 16 vCPUs (Intel Xeon)."]}}